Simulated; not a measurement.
{"material": "amorphous Ge₁₇Se₆₄Te₁₉", "family": "infrared chalcogenide glasses", "design": {"base": "Se", "second": "Ge", "second_percent": 17, "third": "Te", "third_percent": 19, "fourth": null, "fourth_percent": 0}, "nominal_atomic_percent": {"Ge": 17.0, "Se": 64.0, "Te": 19.0}, "method": "One cell of this glass, which learned potentials quenched from the melt and DFT then relaxed. One cell's values scatter about the glass's. The melts were cooled under a load, which was chosen to bring six trial glasses near their measured densities. So fast a quench leaves more disorder than a real glass has, and the composition may really crystallise or unmix. The cells were relaxed in r²SCAN+rVV10 at one k-point, without spin, first by VASP and then more tightly by our DFT code, which moved this cell's atoms by up to 1.41 Å. The density, the neighbours, the spectrum and HSE06's levels are our DFT code's, of the cells as it left them. The moduli, the formation energy and any dielectric constant are VASP's, of the cells as VASP had left them. A cell counts as relaxed if no force is over 0.15 eV/Å. A learned potential proposes how the ions follow a strain or a field, and directions in which it slides are pinned. That can leave one cell's modulus a fifth too high. The moduli are Voigt's averages, an upper bound. Neighbours are counted within 0.4 Å of the sum of their covalent radii but not across four-membered rings, and their means are over the atoms. The mean bond length averages each kind of bond's median. The formation energy is from the elements' crystals and molecules, whose runs had their own cutoff and k-meshes, with no correction. The electrons' responses are plain r²SCAN's. The spectrum is our DFT code's, of independent electrons on a 2×2×2 mesh, with the empty bands raised by HSE06's shift. Tauc's line is fitted where α is 100,000 to 400,000 per cm. The index is at 1550 nm, from that spectrum alone. The index leaves out the defects' absorption, below the Tauc gap or under 0.25 eV in r²SCAN. From that cut up to the foot of the range of Tauc's fit, or to 0.2 eV above the cut if that is higher, ε₂ is capped by a curve of Tauc's form, (1 − cut/E)², which is scaled to meet the spectrum there, so that ε₂ falls to zero with no step. That shape is a choice. The cut, and the share of ε₂ that the cap keeps, are the whole glass's. A nearly gapless cell's index can be a fifth from the others'. The gap between a cell's HSE06 levels is left out where its gap at Γ in r²SCAN+rVV10 is under 0.25 eV, as such a cell may have a lower state with spin.", "check_against_measurements": {"summary": "Against measurements on chalcogenide films and glasses, this method's mean error, and its root-mean-square error in a change, were: density 3% low and 4% (32 cases, and 1 with no value); Young's modulus 14% low and 20% (32 cases); index 7% high and 11% (18 cases); dielectric constant κ 4% high and 24% (8 cases, and 2 with no value); Tauc gap 22% low and 29% (27 cases). Over amorphous materials of all sorts, they were 1% high and 2% for 50 bond lengths, and 1% high and 13% for 53 coordination numbers. Between like materials the Tauc gap did no better than predicting no change. There were too few cases to judge dielectric constant κ. No formation energy or thermal conductivity was compared. The check didn't have the cap on the spectrum, or our DFT code's relaxation, spectra and levels, so the errors with those are untested.", "properties": {"density": {"bar": "met", "least_change_taken_as_resolved": "10%"}, "Young's modulus": {"bar": "missed, with an error in a change of 20%, against a bar of 13% and 44% for predicting no change", "least_change_taken_as_resolved": "22%"}, "refractive index": {"bar": "missed, with an error in a change of 11%, against a bar of 3.5% and 22% for predicting no change", "least_change_taken_as_resolved": "13%"}, "mean bond length": {"bar": "missed, with an error in a change of 2.7% among films, against a bar of 2% and 22% for predicting no change", "least_change_taken_as_resolved": "4%"}, "mean coordination number": {"bar": "missed, with an error in a change of 13% (15% among films), against a bar of 10% and 69% for predicting no change", "least_change_taken_as_resolved": "17%"}}, "failed": {"Tauc gap, between like materials": "an error in a change of 29%, against a bar of 9% and 24% for predicting no change"}}, "atoms_in_the_cell": {"Ge": 17, "Se": 64, "Te": 19}, "density_g_per_cm3": 4.635, "youngs_modulus_gpa": null, "mean_coordination": 2.34, "mean_bond_length_angstrom": 2.447, "formation_energy_ev_per_atom": -0.052, "refractive_index": 2.88, "tauc_gap_ev": 1.145, "bulk_modulus_gpa": null, "shear_modulus_gpa": null, "hse06_gap_between_levels_at_gamma_ev": null, "failures": ["It gave no response to a field. As VASP had left it, its gap in r²SCAN is under 0.25 eV, which is too narrow for a finite field."], "structure_from_the_learned_potential": {"cubic_cell_side_angstrom": 14.68, "positions_angstrom": {"Ge": [[2.35, 2.146, 7.985], [6.623, 11.314, 11.24], [0.157, 6.314, 4.876], [14.293, 1.823, 6.546], [14.554, 7.309, 8.44], [9.477, 8.439, 8.193], [12.301, 11.325, 3.284], [7.654, 11.329, 7.962], [11.042, 0.106, 0.556], [14.392, 10.825, 9.792], [8.624, 12.285, 14.333], [10.071, 10.805, 5.412], [2.732, 6.799, 6.193], [4.606, 2.327, 10.12], [14.664, 9.608, 13.074], [10.83, 1.117, 7.471], [5.411, 6.449, 3.558]], "Se": [[10.966, 12.455, 14.62], [8.154, 5.188, 5.934], [3.68, 12.436, 6.262], [5.073, 6.691, 5.928], [6.215, 9.546, 7.166], [0.343, 11.481, 14.503], [8.68, 12.25, 11.966], [10.294, 5.048, 5.035], [1.764, 0.937, 6.03], [7.598, 10.229, 0.29], [13.53, 9.656, 2.136], [9.678, 14.407, 9.03], [2.598, 12.963, 2.435], [6.435, 8.87, 11.013], [13.746, 5.941, 2.808], [5.186, 13.969, 4.559], [8.535, 12.518, 6.14], [10.86, 6.84, 9.203], [14.159, 2.064, 2.841], [12.468, 1.39, 13.945], [2.273, 7.219, 8.485], [6.132, 12.575, 9.286], [11.504, 0.068, 2.927], [1.315, 9.623, 11.09], [0.885, 2.257, 12.209], [9.576, 10.556, 9.188], [2.39, 11.054, 7.867], [4.465, 1.665, 1.309], [10.818, 5.0, 12.493], [13.886, 6.304, 10.47], [1.374, 5.461, 11.185], [0.801, 12.62, 8.72], [1.476, 8.308, 4.859], [4.919, 11.277, 12.926], [6.113, 14.63, 6.606], [13.337, 3.126, 4.789], [13.342, 13.336, 2.556], [12.37, 11.347, 5.657], [12.381, 9.624, 12.391], [9.674, 8.483, 5.867], [0.687, 7.673, 14.298], [0.259, 3.219, 8.39], [13.519, 9.406, 8.113], [4.26, 3.566, 8.058], [13.31, 6.233, 6.691], [3.375, 6.545, 2.327], [1.895, 4.774, 5.347], [1.339, 3.305, 2.204], [6.722, 1.296, 10.255], [11.247, 3.246, 8.411], [10.108, 3.823, 3.04], [7.512, 14.012, 0.881], [6.594, 4.376, 3.225], [9.531, 1.393, 5.487], [3.008, 0.622, 9.691], [7.084, 8.073, 3.088], [6.411, 5.058, 11.399], [12.73, 11.677, 11.284], [8.925, 1.077, 0.12], [12.874, 14.661, 7.004], [3.219, 2.183, 3.178], [3.292, 14.507, 13.587], [4.312, 6.237, 0.19], [9.975, 10.876, 3.026]], "Te": [[6.931, 7.689, 8.798], [9.399, 6.738, 11.348], [12.543, 2.248, 10.373], [10.445, 0.701, 11.335], [9.144, 5.549, 1.414], [7.333, 2.293, 6.432], [11.372, 6.384, 0.026], [4.249, 3.867, 12.188], [2.656, 10.819, 0.881], [0.704, 0.359, 13.846], [8.19, 3.053, 11.482], [0.535, 4.57, 13.373], [11.973, 7.77, 2.961], [5.711, 11.423, 1.564], [3.164, 12.718, 11.783], [6.109, 10.208, 4.065], [1.69, 12.118, 4.638], [5.927, 3.746, 0.802], [3.098, 8.3, 13.588]]}}, "structure_relaxed_by_dft": {"cubic_cell_side_angstrom": 14.614, "positions_angstrom": {"Ge": [[2.339, 2.173, 7.969], [6.545, 11.203, 11.31], [0.182, 6.357, 4.748], [14.23, 1.824, 6.479], [0.014, 7.257, 8.305], [9.23, 8.336, 8.102], [12.086, 11.33, 3.461], [7.384, 11.231, 8.033], [10.976, 0.074, 0.586], [14.5, 10.734, 9.703], [8.539, 12.218, 14.335], [9.665, 10.714, 5.384], [2.854, 6.773, 6.01], [4.568, 2.349, 10.132], [0.179, 9.564, 12.976], [10.787, 1.12, 7.442], [5.441, 5.999, 3.439]], "Se": [[10.908, 12.357, 14.595], [8.314, 5.175, 5.837], [4.679, 12.343, 4.909], [5.205, 6.468, 5.786], [5.9, 9.435, 7.465], [0.576, 11.611, 14.169], [8.663, 12.055, 11.977], [10.38, 5.052, 4.773], [1.785, 0.946, 6.011], [7.353, 10.229, 0.314], [13.407, 9.718, 2.327], [9.661, 14.316, 8.998], [1.98, 13.29, 2.483], [6.196, 8.787, 11.223], [13.665, 5.984, 2.697], [5.251, 0.025, 4.913], [8.069, 12.38, 6.097], [10.821, 6.93, 9.08], [13.915, 2.049, 2.748], [12.426, 1.389, 13.973], [2.408, 7.078, 8.329], [5.994, 12.543, 9.424], [11.267, 0.091, 2.972], [1.483, 9.491, 10.975], [0.894, 2.444, 12.109], [9.411, 10.472, 9.057], [2.622, 11.435, 7.719], [4.274, 1.401, 1.276], [10.803, 4.949, 12.242], [13.91, 6.315, 10.355], [1.472, 5.54, 11.141], [0.881, 12.659, 8.718], [1.51, 8.341, 4.803], [4.906, 11.441, 13.022], [6.071, 0.212, 7.134], [13.272, 3.138, 4.728], [13.178, 13.34, 2.827], [11.912, 11.313, 5.838], [12.498, 9.553, 12.374], [9.271, 8.362, 5.771], [0.87, 7.785, 14.389], [0.247, 3.258, 8.305], [13.711, 9.401, 7.935], [4.236, 3.615, 8.097], [13.302, 6.219, 6.582], [3.378, 6.028, 2.248], [1.95, 4.8, 5.079], [1.146, 3.287, 2.015], [6.633, 1.244, 10.359], [11.255, 3.216, 8.419], [10.201, 3.677, 2.861], [7.482, 13.978, 0.922], [6.569, 3.906, 3.1], [9.404, 1.394, 5.526], [2.936, 0.682, 9.702], [7.046, 7.589, 2.655], [6.29, 5.11, 11.52], [12.813, 11.573, 11.204], [8.888, 1.075, 0.068], [12.824, 14.59, 6.914], [2.98, 2.15, 3.03], [3.328, 14.58, 13.245], [4.374, 6.246, 0.112], [9.791, 10.847, 3.006]], "Te": [[6.763, 7.549, 9.023], [9.424, 6.831, 11.237], [12.528, 2.162, 10.371], [10.309, 0.747, 11.283], [9.142, 5.212, 1.152], [7.354, 2.482, 6.56], [11.322, 6.242, 14.465], [4.156, 3.874, 12.199], [2.329, 11.11, 1.396], [0.75, 0.41, 13.603], [8.158, 3.077, 11.389], [0.645, 4.728, 13.382], [11.858, 7.742, 2.945], [5.738, 11.362, 2.001], [3.104, 12.63, 11.639], [6.334, 9.584, 4.037], [2.17, 11.921, 5.157], [5.845, 3.383, 0.714], [3.35, 8.448, 13.893]]}}, "structure_as_vasp_had_left_it": {"cubic_cell_side_angstrom": 14.631, "positions_angstrom": {"Ge": [[2.3, 2.146, 7.979], [6.559, 11.275, 11.256], [0.056, 6.332, 4.808], [14.203, 1.821, 6.521], [14.518, 7.245, 8.398], [9.384, 8.372, 8.127], [12.211, 11.265, 3.267], [7.549, 11.246, 8.009], [11.022, 0.125, 0.559], [14.487, 10.784, 9.752], [8.592, 12.292, 14.303], [9.905, 10.733, 5.374], [2.697, 6.803, 6.088], [4.546, 2.32, 10.114], [0.119, 9.646, 13.062], [10.825, 1.12, 7.45], [5.303, 6.208, 3.499]], "Se": [[10.96, 12.452, 14.51], [8.338, 5.239, 5.831], [4.025, 12.673, 6.122], [5.046, 6.603, 5.853], [6.091, 9.439, 7.38], [0.446, 11.549, 14.474], [8.637, 12.225, 11.934], [10.376, 5.091, 4.732], [1.728, 0.967, 6.002], [7.5, 10.254, 0.279], [13.444, 9.599, 2.108], [9.644, 14.354, 8.991], [2.746, 13.134, 2.464], [6.244, 8.859, 11.163], [13.578, 5.901, 2.758], [5.283, 14.311, 4.754], [8.33, 12.434, 6.124], [10.854, 6.856, 9.14], [14.048, 1.985, 2.826], [12.432, 1.479, 13.941], [2.282, 7.093, 8.414], [6.065, 12.57, 9.313], [11.443, 0.031, 2.936], [1.438, 9.559, 11.063], [0.884, 2.371, 12.155], [9.545, 10.496, 9.118], [2.331, 10.91, 7.477], [4.401, 1.429, 1.395], [10.741, 4.966, 12.309], [13.856, 6.271, 10.458], [1.405, 5.468, 11.184], [0.981, 12.51, 8.557], [1.346, 8.342, 4.855], [4.913, 11.427, 12.994], [6.292, 0.146, 6.844], [13.24, 3.09, 4.741], [13.305, 13.274, 2.606], [12.214, 11.259, 5.643], [12.473, 9.686, 12.364], [9.48, 8.386, 5.796], [0.8, 7.716, 14.316], [0.209, 3.222, 8.373], [13.553, 9.381, 8.099], [4.189, 3.601, 8.097], [13.205, 6.194, 6.663], [3.269, 6.143, 2.253], [1.851, 4.808, 5.158], [1.268, 3.226, 2.125], [6.649, 1.288, 10.275], [11.271, 3.223, 8.432], [10.081, 3.718, 2.823], [7.541, 14.01, 0.957], [6.502, 4.14, 3.159], [9.564, 1.458, 5.461], [2.986, 0.588, 9.636], [6.969, 7.782, 2.828], [6.17, 5.097, 11.607], [12.839, 11.718, 11.23], [8.916, 1.134, 0.128], [12.852, 14.57, 6.992], [3.13, 2.141, 3.176], [3.189, 14.494, 13.515], [4.331, 6.218, 0.148], [9.88, 10.826, 2.976]], "Te": [[6.912, 7.584, 9.0], [9.413, 6.868, 11.274], [12.498, 2.176, 10.423], [10.23, 0.808, 11.274], [9.058, 5.349, 1.18], [7.475, 2.518, 6.43], [11.289, 6.292, 14.52], [4.093, 3.757, 12.241], [2.73, 10.937, 1.06], [0.556, 0.321, 13.61], [8.104, 3.135, 11.367], [0.574, 4.661, 13.426], [11.828, 7.736, 2.909], [5.762, 11.378, 1.83], [3.131, 12.738, 11.701], [6.403, 9.901, 4.092], [2.032, 11.947, 4.734], [5.848, 3.499, 0.782], [3.261, 8.36, 13.73]]}}, "notes_on_the_results": {"why_null": "Values of hse06_gap_between_levels_at_gamma_ev that aren't known to be sound are left out. Values of youngs_modulus_gpa, bulk_modulus_gpa and shear_modulus_gpa that aren't known to be sound are left out."}, "run_times": ["melt and quench on a learned NEP in LAMMPS, and an anneal on PET-MAD-S 1.6, 6 runs (100 atoms): 792 to 1,072 s each on 4 vCPUs (AMD EPYC, Intel Xeon).", "r²SCAN+rVV10 relaxation in our DFT code, 6 runs (100 atoms): 99 to 481 s each on 8 vCPUs (AMD EPYC, Intel Xeon).", "r²SCAN optical spectrum and HSE06 levels in our DFT code, 6 runs (100 atoms): 126 to 288 s each on 16 vCPUs (AMD EPYC, Intel Xeon)."]}